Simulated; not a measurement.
{"formula": "CdO", "space_group": "P6_3/m", "property": "relaxed structure and formation energy", "method": {"name": "r²SCAN", "program": "dft", "known_error": "On oxides and halides in our tests, it missed measured formation enthalpies by 0.07 eV per atom and volumes by 1% on average. Its competing phases and elements may have used any of our builds. Put on one zero, their energies agreed within 0.13 meV per atom in nine of ten, but about one magnetic run in fifty ended in another state."}, "notes": ["A learned potential took the relaxation's first steps, and DFT finished it. No distortion of lower symmetry was looked for, except any that an order of spins or orbitals brings, so the crystal may be unstable against one.", "The hull is built from a list of measured and predicted phases of these elements, in the same method. Most of those were relaxed by a learned potential and then loosely by DFT, which in a few left the potential's cell as it was.", "The formation energy is relative to hcp Cd and O₂ molecules.", "The gap of an oxide of Zn, Cd, In or tetravalent Sn in r²SCAN is often half the real one."], "caution": "Some of these results are doubtful; see the notes after them.", "values": {"formation_energy_eV_per_atom": -1.09, "energy_above_hull_meV_per_atom": 167, "cohesive_energy_eV_per_atom": 3.05, "band_gap_eV": 0.5, "gap_is_direct": true, "least_direct_gap_eV": 0.5, "density_g_per_cm3": 5.42, "volume_Å3_per_atom": 19.66, "magnetic_order": "none", "dimensions_of_bonding": 3, "is_polar": false, "nearest_neighbours_Å": {"Cd–O": 2.12}, "neighbours": {"Cd": "4 O (1 at 2.12, 2 at 2.20 and 1 at 2.28 Å) [CdO₄, with angles of 88, 115, 119 and 122°]", "O": "4 Cd (1 at 2.12, 2 at 2.20 and 1 at 2.28 Å)"}, "shortest_distances_of_other_pairs_Å": {"Cd–Cd": 3.23}, "lowest_mixture_of_other_formulas": [{"formula": "Cd4O3", "space_group": "R-3m", "share_of_atoms": 0.7, "formation_energy_eV_per_atom": -1.024, "structure_is_from": "Alexandria"}, {"formula": "CdO2", "space_group": "Pa-3", "share_of_atoms": 0.3, "formation_energy_eV_per_atom": -0.67, "structure_is_from": "the Materials Project"}], "energy_above_that_mixture_meV_per_atom": -172}, "measured": ["Measured on CdO (Fm-3m): cohesive energy 148 kcal/mol.", "Measured on CdO (Fm-3m): cohesive energy 148 kcal/mol (six-coordinate structure).", "Measured on CdO (rocksalt, Fm-3m): cohesive energy 3.2 eV per atom.", "Measured on CdO (cubic, Fm-3m): density 8.192 g/cm³.", "Measured on CdO (Fm-3m): density 8.15 g/cm³ (293 K, crystalline).", "Measured on CdO (fcc, Fm-3m): formation enthalpy -258.2 kJ/mol (298 K).", "Measured on CdO (cubic, Fm-3m): formation enthalpy -258.4 kJ/mol, or -1.339 eV/atom (298 K).", "Measured on CdO (monteponite, Fm-3m): formation enthalpy -61.7 kcal/mol (298 K).", "Measured on CdO (Fm-3m): optical gap 2.3 eV (direct).", "Measured on CdO (phase not stated): optical gap 2.1 eV (table mostly from optical gaps).", "Measured on CdO (Fm-3m): optical gap 2.5 eV (direct).", "Measured on CdO (rock salt, Fm-3m): smallest direct gap 2.3 eV.", "Measured on CdO (Fm-3m): smallest direct gap 2.35 eV (295 K).", "Measured on CdO (Fm-3m): smallest direct gap 2.28 eV.", "Measured on CdO (Fm-3m): volume 12.94 Å³/atom (diffraction)."], "structure": {"cell": {"a": 8.582, "c": 3.698}, "sites": [["Cd", "6h", 0.0854, 0.407, 0.25], ["O", "6h", 0.0742, 0.6672, 0.25]], "relaxed_in": "r²SCAN", "before_relaxation": {"source": "a calculated one from the Alexandria database", "space_group": "P6_3/m", "cell": {"a": 8.711, "c": 3.761}, "sites": [["Cd", "6h", 0.0849, 0.4064, 0.25], ["O", "6h", 0.074, 0.6673, 0.25]]}}, "notes_on_the_results": {"notes": ["With a gap as narrow as this crystal's, r²SCAN can put the wrong valley lowest, as it does in Ge.", "Through its 4 O, Cd shares edges with 2 Cd, and corners with 8 Cd (Cd–O–Cd 115 to 118°).", "The crystal lies 167 meV per atom above another structure of this formula, a measured one (COD 9006671) in space group Fm-3m. That structure has a formation energy of −1.257 eV per atom and 13.0 Å³ per atom, and is listed with 2 atoms in its primitive cell. On its own mesh of k-points, that structure's gap is 0.1 eV in r²SCAN (a full calculation, which looks between those k-points, may find it up to 1 eV narrower, or closed).", "No moments survive from a start with parallel spins.", "The band gap is direct, at Γ."]}, "run_times": {"relaxation_and_ground_state": ["The learned potential PET-MAD, first guess at the structure, which DFT may not use (12 atoms): 9 s on 4 vCPUs (AMD EPYC).", "r²SCAN single point, 3 runs (12 atoms): from 12 s (360 k-points) to 15 s (250 k-points) on 4 vCPUs (AMD EPYC), summing to 41 s.", "r²SCAN relaxation (12 atoms, 128 k-points, 4 steps): 8 s on 16 vCPUs (AMD EPYC).", "r²SCAN single point with band energies (12 atoms, 144 k-points, bands at 104 k-points): 5 s on 16 vCPUs (AMD EPYC).", "r²SCAN single point with band energies (12 atoms, 144 k-points, bands at 4 k-points): 11 s on 4 vCPUs (AMD EPYC).", "Together these used 7.5 vCPU-minutes."]}}